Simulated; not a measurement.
{"step": "HfNBr2* → HfNBr* + Br*", "face": "HfN(100)", "about": "Part of a network of reactions for the thermal atomic layer deposition of HfN on itself. The slab was cut from the crystal at rev-vdW-DF2's lattice (a = 4.529 Å), and is 6.9 Å thick, with its lowest 50% of atoms held and Hf and N outermost. In rev-vdW-DF2 it had the lowest surface energy of 6 endings with the film's own formula, of 6 low-index faces that aren't polar, each in its smallest cell. In rev-vdW-DF2's tests of this slab with Cl, CO and an adatom, a finer k-mesh than the energies' moved an energy of adsorption by up to 0.02 eV (1.1%), a wider cell (where the site was the same) by 0.01 eV (0.6%), and more held layers by 0.07 eV (3.0%), where the percentages are of those energies' mean size. Its low work function can bring the program's warning of density in the vacuum, but 7.5 Å more vacuum moved the energies of NH₃, NH₂ and Br by at most 0.001 eV (0.1% of their binding). Vibrations are taken on a rigid slab, so by the reduced mass the stretch of a bond to one of its N, other than H's, can be a quarter or more too low.", "method": "Plane-wave PAW DFT in our DFT code. rev-vdW-DF2 made the structures and vibrations, from starts that learned potentials proposed, and r²SCAN+rVV10, optB88-vdW and RPBE are single points on those structures. optB88-vdW is close kin to rev-vdW-DF2, so their agreement shows little, and RPBE has no dispersion, so it binds large fragments too weakly. A star marks what is adsorbed. Each fragment is alone in its cell on a clean face, where a film that grows is crowded and rough. Energies are electronic, with no zero-point energy unless they say so. The slab is Hf40N40, with its lowest 40 atoms held, in a cell of 1.03 nm² by 22.5 Å, with a dipole correction. Its k-mesh is 2×2 shifted for structures and 3×3 for energies, which are extrapolated from a Gaussian smearing of 0.2 eV. Each energy had a search for lower electronic states. rev-vdW-DF2's also tested for a magnet, and the other methods have spin only where it found one. Wavenumbers are with the slab held still, so by the reduced mass the stretch of a bond to one of its atoms is too low, by up to about half where that atom is much the lighter. Reactants and products are each at their lowest found, and apart, from runs that aren't among those timed here. Atoms count as bonded within 1.22 times the sum of their covalent radii plus 0.1 Å, and hollows of different stacking aren't told apart.", "search": "The learned potential PET-MAD began 18 scans and 40 guesses with the bonds half made, and refined the lowest, which it also tried at 24 other places. Another learned potential climbed from 32 copies of the lowest tops. DFT tried 2 of the lowest paths, and a lower one may exist. Moves between sites and conformers are taken to be faster than the step. One calculator jumped between all these structures, which is the likely cause of any warning on its trajectory's energy.", "known_errors": ["Against 15 barriers of small molecules on Ru, Rh, Ir and NiAl, derived from measurements (three are those of functionals that match molecular beams, one of them RPBE), the mean absolute error was 0.41 eV (46% of the mean size) in rev-vdW-DF2, 0.50 (55%) in r²SCAN+rVV10, 0.35 (39%) in optB88-vdW and 0.16 (18%) in RPBE. On average rev-vdW-DF2 put the 7 from the gas 0.56 eV (77%) too low, the 5 splittings on the surface 0.29 eV (31%) too low and the 3 recombinations 0.28 eV (22%) too high. In rev-vdW-DF2, 29 differences between them of over 0.2 eV (0.87 on average) were 58% off, and 86% had the right sign. So rev-vdW-DF2 missed our pass mark (0.2 eV and 25%, with differences under 50% off and 85% right in sign). RPBE met it. Trends between faces are barely tested. No measured case had a halogen, a precursor or a large ligand, or was on Mo or a silicide.", "In all 26 whole reactions that were checked against tabulated enthalpies (of metal halides, carbonyls and RuO₄), all four methods put the way from the gaseous precursor to the film too far uphill, by a mean 1.6 to 1.9 eV a molecule (47% to 57% of the mean size). Their spread doesn't show this error, and how it's shared among the steps is unknown.", "A random 162 steps were searched again on PET-MAD alone, about three times as hard and from another seed. In rev-vdW-DF2 its top was over 0.1 eV lower (about 14% of a typical barrier) in 24, and that much higher in 11. Only 10 of the lower ones were converged saddles that lead to the products, and those were at most 0.5 eV lower.", "As a test of the program alone, VASP made r²SCAN+rVV10 single points on the same structures for 1099 steps of smaller fragments without spin. Its barriers differed from our DFT code's by a mean 0.004 eV (0.6% of their mean size), and by at most 0.03."], "outcome": "The top is a saddle that was converged on DFT's forces, with a negative curvature along its mode. DFT relaxations from its two sides gave the structures before and after it. Those could stop at 0.05 eV/Å, so either may be a shelf and no true minimum.", "top_above_the_reactants_eV": {"rev-vdW-DF2": 0.88, "r²SCAN+rVV10": 0.82, "optB88-vdW": 0.8, "RPBE": 0.88, "range": "0.08 eV, 9% of their mean size (0.08 eV without RPBE)"}, "reaction_energy_eV": {"rev-vdW-DF2": 0.44, "r²SCAN+rVV10": 0.28, "optB88-vdW": 0.34, "RPBE": 0.23, "range": "0.21 eV, 65% of their mean size (0.16 eV without RPBE)", "signs": "agree"}, "rates": {"about": "By transition-state theory, at kT/h over the highest in free energy of the top and the two sides, with no tunnelling, diffusion or count of equivalent paths. Where two fragments meet, a constant is per site, and is to be multiplied by both coverages. The adsorbate's atoms vibrate harmonically on a rigid slab, with imaginary modes and those under 50 cm⁻¹ raised to that, which understates the entropy of what is loosely bound.", "°C": [200, 300, 400], "forward": {"rev-vdW-DF2_zero_point_change_to_the_top_eV": -0.02, "rev-vdW-DF2_prefactor_over_the_top_at_300_°C_per_s": "4.5e+12", "log10_rate_constant_per_s": {"rev-vdW-DF2": [3.5, 5.1, 6.2], "r²SCAN+rVV10": [4.1, 5.6, 6.7], "optB88-vdW": [4.3, 5.8, 6.8], "RPBE": [3.4, 5.1, 6.2], "range": [0.9, 0.7, 0.6], "range_without_RPBE": [0.8, 0.7, 0.6]}}, "backward": {"rev-vdW-DF2_zero_point_change_to_the_top_eV": 0.0, "rev-vdW-DF2_prefactor_over_the_top_at_300_°C_per_s": "1.3e+12", "log10_rate_constant_per_s": {"rev-vdW-DF2": [7.5, 8.3, 8.9], "r²SCAN+rVV10": [6.4, 7.4, 8.1], "optB88-vdW": [7.3, 8.1, 8.7], "RPBE": [5.3, 6.5, 7.3], "range": [2.2, 1.8, 1.6], "range_without_RPBE": [1.1, 0.9, 0.8]}}}, "in_rev-vdW-DF2": {"apart": {"HfNBr2*": "Hf to 4 Hf and 1 N; Br to 1 Hf (×2); N to 1 Hf", "HfNBr*": "Hf to 4 Hf and 1 N; Br to 1 Hf; N to 1 Hf", "Br*": "Br to 1 Hf"}, "along_the_path": {"before": {"eV_against_the_top_on_the_structures_mesh": -0.47, "parting_Hf1–Br2_Å": 2.69, "bonded": "Hf to 4 Hf and 1 N; Br to 1 Hf (×2); N to 1 Hf"}, "top": {"eV_against_the_top_on_the_structures_mesh": 0.0, "parting_Hf1–Br2_Å": 3.55, "bonded": "Hf to 4 Hf and 1 N; Br to 2 Hf; Br to 1 Hf; N to 1 Hf"}, "after": {"eV_against_the_top_on_the_structures_mesh": -0.14, "parting_Hf1–Br2_Å": 5.09, "bonded": "Hf to 4 Hf and 1 N; Br to 1 Hf (×2); N to 1 Hf"}}, "at_the_top": {"bonds_to_the_slab_Å": {"Hf1–N(s)": [2.1], "Hf1–Hf(s)": [2.99, 3.11, 3.23, 3.26], "Br2–Hf(s)": [2.8, 3.08], "Br3–Hf(s)": [2.81], "N4–Hf(s)": [1.96]}, "own_bonds_Å": {"Hf1–Br3": 2.76, "Hf1–N4": 1.91}, "bader_charge_e": -1.34, "bader_charges_e": {"Hf1": 1.48, "Br2": -0.69, "Br3": -0.7, "N4": -1.44}, "work_function_eV": {"clean": 2.87, "with_it": 4.21}, "d_band_centre_of_the_bonded_atoms_when_clean_eV": 1.44, "largest_move_of_a_slab_atom_Å": 0.39, "wavenumbers_cm-1": "43i 48 53 75 85 107 139 141 164 180 631 726", "structure_Å": "Hf1 0.00 0.00 2.12; Br2 3.46 -0.70 2.48; Br3 1.16 2.43 2.73; N4 -0.77 -1.75 2.16; Hf(s) 1.15 2.08 -0.05; Hf(s) 2.23 -1.07 -0.01; Hf(s) -2.02 1.02 -0.02; Hf(s) -0.94 -2.13 0.24; N(s) 0.13 -0.02 0.02; Hf(s) 5.12 -0.05 -0.04"}}, "run_times": ["a search for a fragment's poses with the learned potential PET-MAD (84 atoms): 418 s on 16 vCPUs (AMD EPYC).", "a search for a step's saddles with the learned potential PET-MAD (84 atoms): 424 s on 16 vCPUs (AMD EPYC).", "rev-vdW-DF2 search for a saddle and its ends in our DFT code, with the learned potential PET-MAD choosing the steps (84 atoms): 1,792 s on 16 vCPUs (AMD EPYC).", "rev-vdW-DF2 relaxation of a slab in our DFT code (80 atoms): 41 s on 16 vCPUs (AMD EPYC).", "rev-vdW-DF2 single point on a slab in our DFT code, with a search for lower electronic states, 3 runs (80 to 84 atoms): 29 to 657 s each on 16 vCPUs (AMD EPYC).", "r²SCAN+rVV10 single point on a slab in our DFT code, with a search for lower electronic states, 2 runs (80 to 84 atoms): 254 to 399 s each on 16 vCPUs (Intel Xeon).", "optB88-vdW single point on a slab in our DFT code, with a search for lower electronic states, 2 runs (80 to 84 atoms): 93 to 164 s each on 16 vCPUs (Intel Xeon).", "RPBE single point on a slab in our DFT code, with a search for lower electronic states, 2 runs (80 to 84 atoms): 51 to 164 s each on 16 vCPUs (AMD EPYC, Intel Xeon).", "searches for saddles and their ends with a learned potential, and not DFT (84 atoms): 22 s on one shared H100.", "rev-vdW-DF2 force constants of an adsorbate by finite differences in our DFT code (84 atoms): 909 s on 16 vCPUs (AMD EPYC)."]}